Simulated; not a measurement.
{"property": "XPS core-level shifts at a defect", "host": "monoclinic HfO₂", "formula": "HfO2", "space_group": "P2_1/c", "defect": "S on a site of O next to an interstitial O", "symbol": "S_O–O_i(-2)", "charge": -2, "series": ["Core-level shifts of S in monoclinic HfO₂", "Core-level shifts of the host's atoms around a guest on a site of O next to an interstitial O in monoclinic HfO₂"], "method": "Every value is calculated by DFT, and not measured, in the plane-wave PAW program VASP 6.6.1. The cell has 144 sites, on a lattice from r²SCAN in our DFT code, with one mean-value k-point, a cutoff of 410 eV and the PAW files Hf_sv_GW, O and S_GW. The start is the lowest state of this charge in an earlier search of many sites, shapes and spins, in r²SCAN and HSE06. Its relaxation is in the meta-GGA r²SCAN, as a closed shell. That state's bonds, charges and core levels are used to choose at most three atoms, within 5.5 Å of the defect. On that structure, r²SCAN, the screened hybrid HSE06 and the GGA PBEsol give each one's binding energy as the difference of two total energies (ΔSCF), without and with a whole core hole. Its electron leaves the cell, the valence electrons relax, and the atoms and the other core electrons are held. The hole has no spin, and there is no spin–orbit coupling. Such an energy holds a constant of the PAW file, so only its shift is given, from a reference in the same supercell. Our own code aligns each cell with the perfect one by its far atoms' core levels, and takes out the potential of a charged defect's images, as Kumagai and Oba's point charges (Phys. Rev. B 89, 195205) in the crystal's calculated static permittivity. Bader charges are from critic2, with the smooth valence density summed in the whole density's basins, so they can differ from all-electron ones. The warm-ups start from neutral atoms' density, which in a charged cell draws a harmless warning from VASP's mixer (BRMIX).", "definitions": "A positive shift is to a higher binding energy. It's that between two peaks of one sample, with one Fermi level, in the limit of few defects. A defect that moves the Fermi level also moves all the peaks together, which isn't counted. A charged defect's own potential is counted, with no screening by free carriers or by a nearby defect of the other sign. The initial-state part is from the Kohn–Sham core level in the ground state, and the screening part is the rest, which is negative where the electrons screen the hole better than at the reference. The final state is the one that an SCF with a closed shell reached, and there are no satellites, widths or intensities. Few atoms lie beside a dilute defect, so a shift doesn't show that its peak could be seen. A small v is a vacancy.", "lab_check": "This method missed its lab check, whose mark was a mean miss of 25%. On 36 shifts of a host's atom with one or two known bonds changed, r²SCAN's mean miss was 0.63 eV, or 56% of the measured shifts' mean size (59% in HSE06 and 52% in PBEsol). Of the 34 that were measured at 0.3 eV or more, it gave 33 the right sign and 1 almost no shift, but it gave the smaller shift of Si–H in silicon the wrong sign. All are lines of O, C, Si, Ge or As, so no metal's line was checked, and none was measured at a lone defect in a bulk crystal. They are of the same bond at a surface, at an interface or in a film, where its strain, screening and charge differ. Our shift was too large in 13 of the 14 where our defect was charged (mostly O–H), and too small in 15 of the 22 where it was neutral. On 6 shifts between two forms of a guest, mostly in heavily doped or implanted samples, r²SCAN's mean miss was 2.55 eV (89%), with every sign right. Most of that miss is from two shifts in SiO₂ between forms of opposite charge, which it made about 2.5 times too large.", "known_error": "In our tests in r²SCAN, a cell about twice as large moved 35 shifts at 16 charged defects by a mean 0.02 eV (1.5% of their mean size) and at most 0.08, and 12 shifts at 6 neutral ones by a mean 0.04 eV (6%) and at most 0.15, at a deep defect in silicon. A cutoff of 600 eV with harder PAW files for the light elements moved 20 shifts by a mean 0.01 eV (0.7%). Like atoms' core levels in the perfect cells differ by up to 0.04 eV, and mostly by under 0.01, so a shift of under 0.1 eV means little. Searching 61 defects again, with three times the random moves, found a lower state at 7 of their 183 stable charges (4%).", "notes": ["A list of an atom's neighbours stops at twelve or fourteen, and may skip mere contacts, so more atoms can lie within its range of lengths.", "In our tests on a few gas molecules, the frozen core of this PAW file for S made S 2p shifts about 6% larger than all-electron ΔSCF's in PySCF.", "In our tests on a few gas molecules, this PAW file for Hf, with its frozen core, made Hf 4f shifts from the HfO₂ molecule's line about 0.3 eV (19%) larger than all-electron ΔSCF's in PySCF."], "lines": [{"line": "S 2p", "atom": "S1", "which": "the defect's own S", "neighbours_in_r²SCAN": "5 Hf at 2.40 to 3.07 Å and 9 O at 2.60 to 3.01 Å", "Bader_charge_in_r²SCAN_e": -1.1, "against": "the line of S_O(0) in the same crystal", "shift_eV": {"r²SCAN": -0.51, "HSE06": -0.52, "PBEsol": -0.47}, "agreement_between_methods": "The three methods agree on the sign. They span 0.05 eV, or 10% of their mean size.", "parts_in_r²SCAN_eV": {"initial_state": -0.45, "screening": -0.06}, "alignment_and_images_included_in_r²SCAN_eV": -0.29, "reference_sites_in_r²SCAN": [{"neighbours": "5 Hf at 2.37 to 3.18 Å and 8 O at 2.68 to 3.00 Å", "Bader_charge_e": -1.11}]}, {"line": "O 1s", "atom": "O2", "which": "part of the defect itself, on no site of O's own or sharing one", "neighbours_in_r²SCAN": "3 Hf at 2.10 to 2.18 Å, 4 O at 2.35 to 2.62 Å and 1 S at 2.70 Å", "Bader_charge_in_r²SCAN_e": -1.29, "against": "the mean line of O's sites in the perfect crystal", "shift_eV": {"r²SCAN": -1.47, "HSE06": -1.5, "PBEsol": -1.38}, "agreement_between_methods": "The three methods agree on the sign. They span 0.12 eV, or 8% of their mean size.", "parts_in_r²SCAN_eV": {"initial_state": -1.22, "screening": -0.25}, "alignment_and_images_included_in_r²SCAN_eV": -0.22, "reference_sites_in_r²SCAN": [{"share": 0.5, "neighbours": "4 Hf at 2.14 to 2.25 Å", "Bader_charge_e": -1.35, "shift_from_the_mean_eV": 0.24}, {"share": 0.5, "neighbours": "3 Hf at 2.04 to 2.14 Å", "Bader_charge_e": -1.29, "shift_from_the_mean_eV": -0.24}]}, {"line": "Hf 4f", "atom": "Hf6", "which": "the Hf whose bonds the defect changes most, or one of several such, which is on or near a site of its own, 2.3 Å from the nearest part of the defect", "neighbours_in_r²SCAN": "6 O at 2.11 to 2.19 Å and 1 S at 2.42 Å", "Bader_charge_in_r²SCAN_e": 2.54, "against": "the line of Hf in the perfect crystal", "shift_eV": {"r²SCAN": -0.53, "HSE06": -0.53, "PBEsol": -0.52}, "agreement_between_methods": "The three methods agree on the sign. They span 0.01 eV, or 2% of their mean size.", "parts_in_r²SCAN_eV": {"initial_state": -0.34, "screening": -0.19}, "alignment_and_images_included_in_r²SCAN_eV": -0.21, "reference_sites_in_r²SCAN": [{"neighbours": "7 O at 2.04 to 2.25 Å", "Bader_charge_e": 2.65}]}], "structure_in_r²SCAN": {"shape": "One S lies between the sites, with 4 Hf at 2.40 to 2.69 Å and 8 O at 2.60 to 2.94 Å. One O lies between the sites, with 3 Hf at 2.10 to 2.18 Å, 4 O at 2.35 to 2.62 Å and 1 S at 2.70 Å. A 3-fold site of O is empty, 1.10 Å from the S and 1.65 Å from the O. Those two atoms are 2.70 Å apart. The empty site of O is of kind 2 of 2, which has 3 Hf at 2.04 to 2.14 Å in the perfect crystal.", "largest_force_eV_per_Å": 0.03, "triplet_above_the_closed_shell_at_this_structure_and_k_point_eV": 3.72, "nearest_and_most_shifted_atoms": {"columns": "atom, x, y and z (Å from the defect's middle), Bader charge (e), and initial-state shift (eV; Hf 4f, O 1s and S 2p) from its own site in the perfect crystal, or for one of the defect's own atoms from its reference", "rows": ["S1 -0.285 -0.817 0.915 -1.10 -0.45", "O2 0.197 1.027 -0.998 -1.29 -1.22", "Hf3 -0.578 -0.769 -1.760 +2.60 -0.38", "Hf4 1.898 1.543 -2.141 +2.64 -0.19", "Hf5 -1.051 1.453 0.744 +2.55 -0.58", "Hf6 2.010 -1.390 0.414 +2.54 -0.34", "O7 0.769 0.077 -3.068 -1.27 -0.75", "O8 1.100 -1.949 -1.424 -1.30 -0.31", "O9 1.140 3.363 -1.565 -1.28 -0.47", "O10 0.903 -3.127 0.985 -1.29 -0.56", "O11 -2.305 0.264 -0.860 -1.35 -0.61", "O12 0.654 2.463 1.148 -1.28 -0.26", "O13 -0.484 0.930 2.924 -1.29 -0.63", "Hf14 -1.476 -0.828 3.328 +2.62 -0.28", "O15 -1.798 2.851 -0.649 -1.34 -0.30", "O16 -2.251 -2.382 2.014 -1.35 -0.49", "O17 -2.734 0.238 1.778 -1.35 -0.61", "O18 3.805 2.838 -3.238 -1.35 -0.63"]}, "references": {"S_O(0)": "One S lies 0.70 Å from a 3-fold site of O, with 4 Hf at 2.37 to 3.05 Å and 8 O at 2.68 to 3.00 Å. The site of O that holds S is of kind 2 of 2, which has 3 Hf at 2.04 to 2.14 Å in the perfect crystal."}, "primitive_cell_Å": ["5.1136 0.0000 -0.0068", "0.0000 5.1816 0.0000", "-0.8647 0.0000 5.2237"], "supercell_matrix": [[-1, 2, -1], [1, 2, 1], [2, -1, -1]], "nearest_image_Å": 12.4}, "run_times": ["r²SCAN relaxation in VASP, with core levels and a triplet's single point, 2 runs (144 to 145 atoms): 564 to 1,057 s each on 16 vCPUs (AMD EPYC).", "r²SCAN relaxation of the perfect cell in VASP, with core levels and Bader charges (144 atoms): 341 s on 16 vCPUs (AMD EPYC).", "r²SCAN single point in VASP, and its Bader charges in critic2, 3 runs (144 to 145 atoms): 247 to 348 s each on 16 vCPUs (AMD EPYC).", "r²SCAN single points without a core hole and with each, in VASP, from a semilocal warm-up, 4 runs (144 to 145 atoms): 305 to 1,240 s each on 16 vCPUs (AMD EPYC, Intel Xeon).", "HSE06 single point without a core hole, in VASP, from a semilocal warm-up, 3 runs (144 to 145 atoms): 1,096 to 2,098 s each on 16 vCPUs (AMD EPYC, Intel Xeon).", "HSE06 single point with a core hole, in VASP, from a semilocal warm-up, 7 runs (144 to 145 atoms): 1,254 to 2,282 s each on 16 vCPUs (AMD EPYC, Intel Xeon).", "PBEsol single points without a core hole and with each, in VASP, from a semilocal warm-up, 4 runs (144 to 145 atoms): 185 to 561 s each on 16 vCPUs (AMD EPYC).", "PBEsol single point without a core hole, in VASP, from a semilocal warm-up (144 atoms): 222 s on 16 vCPUs (AMD EPYC)."]}